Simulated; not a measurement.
{"formula": "Ni2V2O7", "space_group": "C2/m", "property": "surface energy and band edges", "of": {"face": "(0 1 0)", "termination": "Ni, with 2 O at 0.13 Å beneath it as cut"}, "method": {"name": "r²SCAN+U (U = 2.4 eV on Ni and 1 eV on V) on a slab, with HSE06 for the band edges that are marked so", "program": "dft", "known_error": "Magnets with a gap are untested, and on ten faces of other crystals ionisation energies were on average 0.8 eV too low in r²SCAN and 0.4 eV off in HSE06, and up to 1.7 and 1.1 too low. No slab in those tests had a U."}, "notes": ["The slab was started in the crystal's magnetic order, and no other was tried at the face.", "The band edges are the crystal's own, and leave out the face's states in the gap.", "The moments are sizes, for each element's outermost atoms, however deep those lie. Each is within a sphere whose radius is about 0.4 of its atom's shortest bond, so a change in that bond at the face changes the value by that alone.", "The cut breaks 13.2 Ni–O (2.05 Å) bonds per nm², for the two new faces together.", "With a U, the d or f electrons at a face may have several states, and no other was sought.", "The slab is bare and stoichiometric. A learned potential (PET-OMat) chose its cut and starting positions, from which r²SCAN+U relaxed it, with its middle held. A reconstruction may have been missed.", "The remaining notes are on the crystal's structure and ground state.", "In our tests on oxides of divalent Mn or Ni, the gap in r²SCAN with a U was mostly too narrow, by up to 1.8 eV.", "r²SCAN+U can choose the wrong magnetic order, or give one to a crystal that really has none."], "values": {"surface_energy_J_per_m2": 0.7, "ionisation_energy_eV": 7.21, "electron_affinity_eV": 4.93, "ionisation_energy_hse06_eV": 7.82, "electron_affinity_hse06_eV": 4.59, "gap_at_face_eV": 2.11, "filled_surface_states_above_valence_top_eV": 0.17, "tensile_surface_stress_averaged_over_directions_N_per_m": -0.4, "outer_atoms_move_out_from_slab_middle_A": {"Ni": -0.26}, "moment_within_spheres_of_topmost_atoms_μB": {"Ni": 1.59}, "their_moment_within_spheres_in_the_crystal_μB": {"Ni": 1.7}}, "structure": {"cell": {"a": 6.245, "b": 8.577, "c": 4.94, "beta": 101.1}, "sites": [["Ni", "4g", 0, 0.317, 0], ["V", "4i", 0.249, 0, 0.3936], ["O", "2c", 0, 0, 0.5], ["O", "4i", 0.4181, 0, 0.7247], ["O", "8j", 0.2311, 0.1675, 0.2061]], "relaxed_in": "r²SCAN+U (U = 2.4 eV on Ni and 1 eV on V)", "starting_structure": "a calculated one from the Open Quantum Materials Database", "slab": {"atoms": 110, "thickness_A": 21.4, "surface_cell": {"a": 6.25, "b": 9.88, "gamma": 78.9}}}, "ground_state": {"method": "r²SCAN+U", "program": "dft", "energy_above_hull_meV_per_atom": 51, "magnetic_order": "antiferromagnetic"}, "notes_on_the_results": {"notes": ["The remaining notes are on the crystal's structure and ground state.", "The crystal lies 51 meV per atom above another structure of this formula, a measured one (COD 9007601) in space group P2_1/c."]}, "run_times": {"this_property": ["The learned potential PET-OMat, first guess at the structure, which DFT may not use (22 atoms): 16 s on 4 vCPUs (AMD EPYC).", "The learned potential PET-OMat, screening and relaxations of candidate slabs, 4 runs: from 1.9 min (at most 96 atoms, 1 face) to 9.5 min (at most 96 atoms, 10 faces) on 16 vCPUs (AMD EPYC), summing to 20 min.", "r²SCAN+U relaxation in a fixed cell, 5 runs (spin-polarised, cell with vacuum): from 53 s (66 atoms, 6 k-points, 6 steps) to 3.0 min (88 atoms, 6 k-points, 8 steps) on 16 vCPUs, summing to 9.8 min.", "r²SCAN+U single point, 10 runs (spin-polarised): from 9 s (22 atoms, 64 k-points) to 3.0 min (110 atoms, 12 k-points, cell with vacuum) on 16 vCPUs (AMD EPYC), summing to 11 min.", "r²SCAN+U single point with band energies, 2 runs (110 atoms, 12 k-points, spin-polarised, cell with vacuum): 3.2 min (bands at 17 k-points) and 4.7 min (bands at 22 k-points) on 16 vCPUs (AMD EPYC).", "r²SCAN+U single point with band energies (22 atoms, 30 k-points, bands at 1 k-point, spin-polarised): 18 s on 4 vCPUs (AMD EPYC).", "HSE06 single point with band energies (22 atoms, 30 k-points, bands at 7 k-points, spin-polarised): 50 s on 16 vCPUs (AMD EPYC).", "HSE06 single point, 2 runs (66 atoms, spin-polarised, cell with vacuum): 3.4 min (4 k-points) and 7.0 min (6 k-points) on 16 vCPUs (AMD EPYC).", "Together these used 16 vCPU-hours.", "These runs were for 3 cuts of its faces together."]}}